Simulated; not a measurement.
{"formula": "MoPdPt", "space_group": "Pnma", "property": "Bader charges", "method": {"name": "r²SCAN, with Bader's analysis of the density", "program": "our DFT code", "known_error": "In our tests on over 100 crystals, our DFT code's and VASP's mean charges of an element differed by 0.01 e in the median, and by about 0.3 e at most, in perchlorates, where our DFT code's match a calculation with all the electrons."}, "notes": ["A Bader charge is not an oxidation state: in a salt it's usually smaller, and in an alloy it also counts how the atoms share the space.", "Our own script averages the atoms' charges, and gives any maximum of the density on a bond between two like atoms of a non-metal or metalloid to those atoms.", "Electrons between the atoms, as in an electride, count as an atom's unless the density has a maximum there.", "The values leave out spin–orbit coupling."], "values": {"mean_charges_e": {"Mo": 0.99, "Pd": -0.3, "Pt": -0.69}, "mean_basin_volumes_Å3": {"Mo": 13.1, "Pd": 14.7, "Pt": 17.1}}, "structure": {"cell": {"a": 5.514, "b": 3.94, "c": 8.26}, "sites": [["Mo", "4c", 0.125, 0.25, 0.2465], ["Pd", "4c", 0.124, 0.25, 0.5841], ["Pt", "4c", 0.1252, 0.25, 0.9126]], "relaxed_in": "r²SCAN", "starting_structure": "a calculated one from the Open Quantum Materials Database"}, "ground_state": {"method": "r²SCAN", "program": "our DFT code", "energy_above_hull_meV_per_atom": 3, "magnetic_order": "none"}, "run_times": {"this_property": ["Our DFT code, r²SCAN single point with Bader charges (12 atoms, 500 k-points): 1.9 min on 4 vCPUs (Intel Xeon)."]}}